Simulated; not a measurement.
{"series": "The ions of Ru(allyl)(CO)3X, in the gas", "what_changes": "the ligand X", "about": "These values are gathered from the members' own records, and the series may have further members that aren't given here. A pair of members is compared in the methods that have both. The methods disagree on it if two put it in opposite orders, each by more than any stated margin, and it's otherwise too close to tell if one is within that margin. Signs are counted likewise. A percentage is null where the mean size is within the margin. Agreement between methods doesn't show that they're right.", "quantities": [{"quantity": "the vertical ionisation energy, in eV", "methods_and_checks": ["Single points in PySCF, in a triple-zeta basis with diffuse functions (quadruple zeta for CCSD(T)), on ωB97X-D3(BJ) structures, with a shared spin–orbit shift and, unless the value is vertical, zero-point energy. A member may never have been made. The check that follows covers only the members that are marked as within it. On 24 measured vertical ionisation energies of transition metals' compounds (d⁰ and d¹⁰ halides and oxides, metallocenes and two carbonyls), ωB97M-V is off by a mean of 0.22 eV (2.3%), which passes the limit of 5% that was set beforehand, as do its trends."], "members": [{"member": "Ru(allyl)Cl(CO)3 (X = Cl)", "ωB97M-V": 9.23, "PBE0-D3(BJ)": 9.11, "r²SCAN-D4": 9.07, "B2GP-PLYP-D3(BJ)": 9.26}, {"member": "Ru(allyl)Br(CO)3 (X = Br)", "ωB97M-V": 8.82, "PBE0-D3(BJ)": 8.77, "r²SCAN-D4": 8.76, "B2GP-PLYP-D3(BJ)": 8.88}, {"member": "Ru(allyl)I(CO)3 (X = I)", "ωB97M-V": 8.18, "PBE0-D3(BJ)": 8.2, "r²SCAN-D4": 8.21, "B2GP-PLYP-D3(BJ)": 8.25}], "agreement": {"margin": 0.05, "all methods": {"on_each_member's_sign": {"agree": 3, "disagree": 0}, "on_each_pair's_order": {"agree": 3, "disagree": 0}}, "PBE0-D3(BJ) against ωB97M-V": {"on_each_member's_sign": {"agree": 3, "disagree": 0}, "on_each_pair's_order": {"agree": 3, "disagree": 0}, "mean_difference": -0.05, "mean_absolute_difference_as_percent_of_the_mean_size": 0.7, "mean_absolute_difference_in_changes_between_members_as_percent_of_their_mean_size": 13.3}, "r²SCAN-D4 against ωB97M-V": {"on_each_member's_sign": {"agree": 3, "disagree": 0}, "on_each_pair's_order": {"agree": 3, "disagree": 0}, "mean_difference": -0.0633, "mean_absolute_difference_as_percent_of_the_mean_size": 1.0, "mean_absolute_difference_in_changes_between_members_as_percent_of_their_mean_size": 18.1}, "B2GP-PLYP-D3(BJ) against ωB97M-V": {"on_each_member's_sign": {"agree": 3, "disagree": 0}, "on_each_pair's_order": {"agree": 3, "disagree": 0}, "mean_difference": 0.0533, "mean_absolute_difference_as_percent_of_the_mean_size": 0.6, "mean_absolute_difference_in_changes_between_members_as_percent_of_their_mean_size": 3.8}}}, {"quantity": "the adiabatic ionisation energy, in eV", "methods_and_checks": ["Single points in PySCF, in a triple-zeta basis with diffuse functions (quadruple zeta for CCSD(T)), on ωB97X-D3(BJ) structures, with a shared spin–orbit shift and, unless the value is vertical, zero-point energy. A member may never have been made. Each ion has the lowest form that any start reached. Other isomers weren't searched for, and may lie lower. The check that follows covers only the members that are marked as within it. On 23 measured adiabatic ionisation energies of transition metals' compounds (small oxides, carbonyls, Cp compounds and three monofluorides), ωB97M-V is off by a mean of 0.22 eV (2.9%), which passes the limit of 5% that was set beforehand, as do its trends."], "members": [{"member": "Ru(allyl)Cl(CO)3 (X = Cl)", "ωB97M-V": 8.42, "PBE0-D3(BJ)": 8.48, "r²SCAN-D4": 8.52, "B2GP-PLYP-D3(BJ)": 8.68}, {"member": "Ru(allyl)Br(CO)3 (X = Br)", "ωB97M-V": 8.28, "PBE0-D3(BJ)": 8.31, "r²SCAN-D4": 8.35, "B2GP-PLYP-D3(BJ)": 8.47}, {"member": "Ru(allyl)I(CO)3 (X = I)", "ωB97M-V": 7.94, "PBE0-D3(BJ)": 7.96, "r²SCAN-D4": 7.98, "B2GP-PLYP-D3(BJ)": 7.96}], "agreement": {"margin": 0.05, "all methods": {"on_each_member's_sign": {"agree": 3, "disagree": 0}, "on_each_pair's_order": {"agree": 3, "disagree": 0}}, "PBE0-D3(BJ) against ωB97M-V": {"on_each_member's_sign": {"agree": 3, "disagree": 0}, "on_each_pair's_order": {"agree": 3, "disagree": 0}, "mean_difference": 0.0367, "mean_absolute_difference_as_percent_of_the_mean_size": 0.4, "mean_absolute_difference_in_changes_between_members_as_percent_of_their_mean_size": 8.3}, "r²SCAN-D4 against ωB97M-V": {"on_each_member's_sign": {"agree": 3, "disagree": 0}, "on_each_pair's_order": {"agree": 3, "disagree": 0}, "mean_difference": 0.07, "mean_absolute_difference_as_percent_of_the_mean_size": 0.9, "mean_absolute_difference_in_changes_between_members_as_percent_of_their_mean_size": 12.5}, "B2GP-PLYP-D3(BJ) against ωB97M-V": {"on_each_member's_sign": {"agree": 3, "disagree": 0}, "on_each_pair's_order": {"agree": 3, "disagree": 0}, "mean_difference": 0.157, "mean_absolute_difference_as_percent_of_the_mean_size": 1.9, "mean_absolute_difference_in_changes_between_members_as_percent_of_their_mean_size": 50.0}}}, {"quantity": "the adiabatic electron affinity, in eV", "methods_and_checks": ["Single points in PySCF, in a triple-zeta basis with diffuse functions (quadruple zeta for CCSD(T)), on ωB97X-D3(BJ) structures, with a shared spin–orbit shift and, unless the value is vertical, zero-point energy. A member may never have been made. Each ion has the lowest form that any start reached. Other isomers weren't searched for, and may lie lower. The check that follows covers only the members that are marked as within it. On 36 measured adiabatic electron affinities of transition metals' compounds (mostly oxides and carbonyls, with only two halides), ωB97M-V is off by a mean of 0.20 eV (9.8%), which passes the limit of 12% that was set beforehand, as do its trends."], "members": [{"member": "Ru(allyl)Cl(CO)3 (X = Cl)", "note": "Ru(allyl)Cl(CO)3⁻ has 1 stretched or broken Ru–C bond (3.93 Å). So this value isn't comparable with an intact ion's.", "ωB97M-V": 1.05, "PBE0-D3(BJ)": 1.25, "r²SCAN-D4": 1.4, "B2GP-PLYP-D3(BJ)": 1.21}, {"member": "Ru(allyl)Br(CO)3 (X = Br)", "note": "Ru(allyl)Br(CO)3⁻ has 1 stretched or broken Ru–C bond (3.76 Å). So this value isn't comparable with an intact ion's.", "ωB97M-V": 1.07, "PBE0-D3(BJ)": 1.27, "r²SCAN-D4": 1.41, "B2GP-PLYP-D3(BJ)": 1.23}, {"member": "Ru(allyl)I(CO)3 (X = I)", "note": "Ru(allyl)I(CO)3⁻ has 1 stretched or broken Ru–C bond (3.81 Å). So this value isn't comparable with an intact ion's.", "ωB97M-V": 1.16, "PBE0-D3(BJ)": 1.34, "r²SCAN-D4": 1.47, "B2GP-PLYP-D3(BJ)": 1.28}], "agreement": {"margin": 0.05, "all methods": {"on_each_member's_sign": {"agree": 3, "disagree": 0}, "on_each_pair's_order": {"agree": 1, "disagree": 0, "too_close_to_tell": 2}}, "PBE0-D3(BJ) against ωB97M-V": {"on_each_member's_sign": {"agree": 3, "disagree": 0}, "on_each_pair's_order": {"agree": 2, "disagree": 0, "too_close_to_tell": 1}, "mean_difference": 0.193, "mean_absolute_difference_as_percent_of_the_mean_size": 17.7, "mean_absolute_difference_in_changes_between_members_as_percent_of_their_mean_size": 18.2}, "r²SCAN-D4 against ωB97M-V": {"on_each_member's_sign": {"agree": 3, "disagree": 0}, "on_each_pair's_order": {"agree": 2, "disagree": 0, "too_close_to_tell": 1}, "mean_difference": 0.333, "mean_absolute_difference_as_percent_of_the_mean_size": 30.5, "mean_absolute_difference_in_changes_between_members_as_percent_of_their_mean_size": 36.4}, "B2GP-PLYP-D3(BJ) against ωB97M-V": {"on_each_member's_sign": {"agree": 3, "disagree": 0}, "on_each_pair's_order": {"agree": 1, "disagree": 0, "too_close_to_tell": 2}, "mean_difference": 0.147, "mean_absolute_difference_as_percent_of_the_mean_size": 13.4, "mean_absolute_difference_in_changes_between_members_as_percent_of_their_mean_size": 36.4}}}, {"quantity": "the peak of the total cross section for ionisation by electrons, in Å²", "methods_and_checks": ["The binary-encounter-Bethe (BEB) model, on PySCF's Hartree–Fock orbitals with its threshold moved to DFT's ionisation energy, or on G₀W₀'s levels from ωB97X-D3(BJ). Both have core potentials beyond Ne. On 1 measured peak cross section of a transition metal's compound, BEB on Hartree–Fock's levels is off by 0.30 Å² (2.0%), but that is too few to judge."], "members": [{"member": "Ru(allyl)Cl(CO)3 (X = Cl)", "BEB on Hartree–Fock's levels": 22.1, "BEB on G₀W₀'s levels": 26.2}, {"member": "Ru(allyl)Br(CO)3 (X = Br)", "BEB on Hartree–Fock's levels": 23.0, "BEB on G₀W₀'s levels": 27.0}, {"member": "Ru(allyl)I(CO)3 (X = I)", "BEB on Hartree–Fock's levels": 24.5, "BEB on G₀W₀'s levels": 28.2}], "agreement": {"BEB on G₀W₀'s levels against BEB on Hartree–Fock's levels": {"on_each_member's_sign": {"agree": 3, "disagree": 0}, "on_each_pair's_order": {"agree": 3, "disagree": 0}, "mean_difference": 3.93, "mean_absolute_difference_as_percent_of_the_mean_size": 17.0, "mean_absolute_difference_in_changes_between_members_as_percent_of_their_mean_size": 16.7}}}, {"quantity": "the mean static electronic polarisability, in Å³", "methods_and_checks": ["ωB97M-V without its VV10 term, in PySCF, with all electrons in x2c-TZVPPall and diffuse functions. The polarisability is the electronic part alone, from the dipole in small static fields. The check that follows covers only the members that are marked as within it. On 16 measured polarisabilities (of hydrides, halides, three metallocenes and OsO4), ωB97M-V is off by a mean of 0.31 Å³ (3.6%), which passes the limit of 6% that was set beforehand, as do its trends."], "members": [{"member": "Ru(allyl)Cl(CO)3 (X = Cl)", "ωB97M-V": 19.1}, {"member": "Ru(allyl)Br(CO)3 (X = Br)", "ωB97M-V": 20.3}, {"member": "Ru(allyl)I(CO)3 (X = I)", "ωB97M-V": 22.3}]}]}